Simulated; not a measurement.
{"property": "formation energy and charge levels of a defect in a 2D semiconductor or insulator", "host": "monolayer arsenene (buckled honeycomb)", "formula": "As", "defect": "the atoms of CH on a site of As", "symbol": "CH_As", "series": ["Groups on a site of As, in monolayer arsenene, with what is put in changing", "Monolayers with CH on the site of an atom, with the host changing"], "method": "Plane-wave PAW DFT in our DFT code, on a free-standing monolayer that repeats only in its plane, with no symmetry and no vibrations. r²SCAN+rVV10 made 100 rough relaxations in a cell of 32 sites at one k-point, from different sites, remade bonds, random moves and net spins, and from the lowest neutral shapes among 120 relaxations in a learned potential. The search had no starts from the learned potential PET-MAD. In 3,051 other cases its starts gave a neutral form over 0.1 eV (4% of a typical gap) below the other first starts' in 1.0%, and such a form of another defect in 2.4%. That test covered only neutral states. r²SCAN+rVV10 relaxed the lowest few at each charge in the main cell of 72 sites at Γ, and HSE06, which has no dispersion here, relaxed the lowest few of those, and each charge's shape at the next. r²SCAN+rVV10 also tried HSE06's lowest. rev-vdW-DF2 relaxed only r²SCAN+rVV10's lowest, or failing that HSE06's. Each of these three functionals has its own lattice, which is held. Forces were brought under 0.025 eV/Å. The charges from −2 to +2 were tried. The screened hybrid is a single point on HSE06's structure. It is r²SCAN with a share of exact exchange that follows the sheet's calculated screening, from 8% at short range to 100% at long range. Spin–orbit coupling is only in the values that name it, which are single points with any moment along the normal. Each listed charge's lowest state in the main cell was tested by our DFT code's search for lower electronic states. A charged cell is corrected to a lone defect by our own form of the dielectric-slab correction (after Komsa and others, Phys. Rev. X 4, 031044), with r²SCAN+rVV10's static polarisabilities and the far atoms' potentials.", "lab_check_and_known_error": "This kind missed its lab check for levels, sites and ionisation energies, and passed it for the type of doping. The levels were measured by tunnelling in Mo and W dichalcogenides on substrates, while these sheets are free, and are themselves uncertain by 0.1 to 0.35 eV. With spin–orbit shifts added, HSE06's one-electron levels missed 21 measured depths by 0.30 eV on average (14% of the gap, against a mark of 10%), mostly by being shallower, and ordered 87% of clearly different pairs rightly. Its charge transition levels missed 12 by 0.29 eV (15%), the screened hybrid's by 0.27 (14%), and both ordered only 55% rightly. HSE06 had the measured type of doping in 24 of 26 cases, and the site, shape or spin in 10 of 14, some of them measured on thicker crystals, and two hosts' ionisation energies missed by 3% on average. Before doubtful measurements were set aside those were 25 of 29, 10 of 15 and, for three hosts, 6%. No formation energy was checked against a measurement. In r²SCAN+rVV10, and mostly in Mo and W dichalcogenides, a cell about twice as large moved formation energies and levels by 0.02 eV on average (under 1% of the mean energy or gap), though a shallow carrier's can move by 0.2. In that functional VASP repeated 49 formation energies to 0.02 eV on average (0.7% of their mean size), and 99 levels to under 0.01 eV (0.3% of the gap). In 59 cases from across this kind, a search with three times the starts found an HSE06 state that was over 0.1 eV lower (4% of a typical gap) at 10 of 195 charges, by up to 0.85 eV, though at none in a Mo or W dichalcogenide.", "definitions": "A defect counts as named while its guests stay near their sites and no other atom leaves its own by most of a bond. Other defects of the same atoms, such as swaps, weren't searched in full. Charge transition levels are thermodynamic, between the lowest shapes and spins found at each charge, and include the weakly screened energy of charging a sheet in vacuum. Of the band gaps, only the screened hybrid's and G₀W₀'s have that energy too, so a level just beyond another method's edge (a negative depth) can be inside a free sheet's gap. The screened hybrid's depths can be a few tenths of an eV too large, as its gap is mostly wider than G₀W₀'s and lacks spin–orbit coupling. A substrate or a dielectric would narrow the gap, and make donors and acceptors shallower. A carrier spreads over the cell if its mean weight on the outer half of the atoms is over 60% of that on all. A charge that is only such a carrier isn't counted, and a method that doesn't hold a charge has no value for its levels. A defect that is positive at mid-gap acts as a donor, and one that is negative as an acceptor, while a neutral one may still be a deep trap. There two charges are given where a level lies within 0.1 eV, and a neutral defect's spread carrier counts as given up. The screening length is 2π times the in-plane polarisability. One-electron levels are Kohn–Sham eigenvalues above that method's valence band, aligned by the far atoms with no charge correction. They're among the ten bands on either side of the last filled one, less those that spread over the cell. Without spin or spin–orbit coupling each holds two electrons. HSE06's solid reservoirs have r²SCAN+rVV10's cells, which are scaled to its own minimum unless they hold layers, chains or molecules. In a limit that is rich in one of the host's elements, the monolayer sets the other's, and no further compound is considered. A method in which the monolayer is unstable against its elements has no such limits. Heights count from the bent sheet, and nearest atoms are in Å from the defect's middle, with z along the normal. Moments are Hirshfeld's. A small v is a vacancy.", "notes": ["In r²SCAN+rVV10 the level to the charge +2 lies well inside the valence band, and isn't listed.", "In r²SCAN+rVV10 the level to the charge +1 lies well inside the valence band, and isn't listed.", "In r²SCAN+rVV10 the level to the charge -1 lies well inside the conduction band, and isn't listed.", "In r²SCAN+rVV10 the level to the charge -2 lies well inside the conduction band, and isn't listed."], "host_values": {"lattice_constants_Å": {"HSE06": [3.566], "r²SCAN+rVV10": [3.562], "rev-vdW-DF2": [3.593]}, "bonds_in_HSE06_Å": {"As–As": [2.47]}, "band_gap_eV": {"HSE06": 2.27, "screened hybrid": 3.08, "r²SCAN+rVV10": 1.92, "rev-vdW-DF2": 1.56, "r²SCAN+rVV10 with spin–orbit coupling": 1.8, "G₀W₀ from r²SCAN, on HSE06's structure": 3.05}, "valence_band_from_the_vacuum_eV": {"HSE06": -5.86, "screened hybrid": -6.29, "r²SCAN+rVV10": -5.67, "rev-vdW-DF2": -5.49, "r²SCAN+rVV10 with spin–orbit coupling": -5.54}, "static_screening_length_in_r²SCAN+rVV10_Å": 25.6}, "formation_energy_when_neutral_eV": {"from graphite, H₂ gas and solid As (R-3m)": {"HSE06": 1.25, "r²SCAN+rVV10": 1.17, "rev-vdW-DF2": 1.18}, "with As from the monolayer itself": {"HSE06": 1.22, "r²SCAN+rVV10": 1.27, "rev-vdW-DF2": 1.3}}, "charge_with_the_Fermi_level_at_mid_gap": {"HSE06": "0", "screened hybrid": "0", "r²SCAN+rVV10": "0", "rev-vdW-DF2": "0"}, "charges_stable_within_the_gap": {"HSE06": [0], "screened hybrid": [0]}, "charge_transition_levels": [], "agreement_of_the_methods": "HSE06, r²SCAN+rVV10 and rev-vdW-DF2 agree on the sign of the formation energy from the elements, and span 0.08 eV, or 6% of the largest. HSE06, screened hybrid, r²SCAN+rVV10 and rev-vdW-DF2 agree on its charge at mid-gap.", "states": [{"charge": 0, "method": "HSE06", "net_spin_μB": 0, "structure": "One C lies 0.58 Å inwards from a site of As, with 1 H at 1.09 Å and 3 As at 2.03 Å. One H lies 0.51 Å outwards from a site of As, with 1 C at 1.09 Å.", "Bader_charges_e": ["C -0.90", "H +0.06"], "one_electron_levels_in_the_gap_eV": {"HSE06": [], "r²SCAN+rVV10 with spin–orbit coupling": []}, "nearest_atoms": ["C 0.00 0.00 0.04", "H 0.00 0.00 1.13", "As -1.61 -0.93 -0.78", "As 1.61 -0.93 -0.78", "As 0.00 1.86 -0.78", "As -1.75 2.99 0.61", "As 1.71 -3.01 0.61", "As 1.75 2.99 0.61", "As -3.46 0.02 0.61", "As -1.71 -3.01 0.61", "As 3.46 0.02 0.61"]}], "lowest_neutral_shapes_of_the_search": [{"method": "r²SCAN+rVV10, roughly, in the small cell", "above_the_lowest_eV": 0.0, "net_spin_μB": 0, "structure": "One C lies 0.56 Å inwards from a site of As, with 1 H at 1.09 Å and 3 As at 2.04 Å. One H lies 0.53 Å outwards from a site of As, with 1 C at 1.09 Å."}, {"method": "r²SCAN+rVV10, roughly, in the small cell", "above_the_lowest_eV": 1.22, "net_spin_μB": 0, "structure": "One C lies 1.53 Å inwards from a site of As, with 1 H at 1.10 Å and 3 As at 2.07 Å. One H lies 1.26 Å beyond the sheet's outer plane of atoms, in line with a site of As on the sheet's far side along the normal, with 1 C at 1.10 Å. The sheet bends by 0.2 Å across the cell."}, {"method": "r²SCAN+rVV10, roughly, in the small cell", "above_the_lowest_eV": 1.76, "net_spin_μB": 0, "structure": "One C lies 0.23 Å inwards and 1.22 Å sideways from a site of As, with 1 H at 1.09 Å and 3 As at 1.96 and 2.06 (×2) Å. From it, that site's other neighbours are 1 As at 3.62 Å. One H lies 0.73 Å outwards and 0.71 Å sideways from a site of As, with 1 C at 1.09 Å. Around a taken site of As, As–As has closed from 3.56 to 3.06 Å. Of the host's atoms, these have drawn together: As–As from 3.56 to 2.64 Å. Of the host's atoms, these have drawn apart: As–As from 2.47 to 3.30 Å. The sheet bends by 0.1 Å across the cell."}], "run_times": ["r²SCAN+rVV10 single point in our DFT code (32 atoms): 14 s on 4 vCPUs (AMD EPYC).", "r²SCAN+rVV10 rough relaxations of the search, up to eight in turn, in our DFT code, 18 runs (33 atoms): 99 to 1,059 s each on 4 vCPUs (AMD EPYC 9755).", "relaxations with a learned potential, and not DFT (33 atoms): 2 s on one shared H100.", "r²SCAN+rVV10 single point in our DFT code, 3 runs (72 to 73 atoms): 27 to 80 s each on 16 vCPUs (AMD EPYC, AMD EPYC 9755).", "r²SCAN+rVV10 relaxation in our DFT code, 16 runs (73 atoms): 113 to 390 s each on 16 vCPUs (AMD EPYC 9755, Intel Xeon 6975P-C).", "HSE06 single point in our DFT code (72 atoms): 10 s on one H200.", "HSE06 relaxation in our DFT code (73 atoms): 20 s on one H100.", "HSE06 search for a lower electronic state in our DFT code (73 atoms): 38 s on one H100.", "r²SCAN+rVV10 search for a lower electronic state in our DFT code (73 atoms): 222 s on 16 vCPUs (AMD EPYC 9755).", "screened hybrid single point in our DFT code (72 atoms): 25 s on one H100.", "screened hybrid single point with a search for a lower electronic state in our DFT code (73 atoms): 44 s on one H100.", "rev-vdW-DF2 single point in our DFT code (72 atoms): 40 s on 16 vCPUs (Intel Xeon).", "rev-vdW-DF2 relaxation with a search for a lower electronic state in our DFT code (73 atoms): 120 s on 16 vCPUs (AMD EPYC 9755).", "r²SCAN+rVV10 spin–orbit single point in our DFT code (72 atoms): 17 s on one H200.", "r²SCAN+rVV10 spin–orbit single point with a search for a lower electronic state in our DFT code (73 atoms): 12 s on one H100."]}